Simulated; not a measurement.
{"formula": "MgGa", "space_group": "Pmma", "property": "plasma frequency and Fermi velocity", "method": {"name": "r²SCAN", "program": "The DFT code and BoltzTraP2 26.3.1", "known_error": "In our tests on 28 metals, its plasma frequencies missed the measured ones by 13% in the median and were mostly too high, most of all in the magnets Fe and FeSn, at 1.7 and 2.6 times the measured."}, "notes": ["BoltzTraP2 interpolated the bands from 1078 irreducible k-points. The sums over the Fermi surface are at 300 K, without spin–orbit coupling. The plasma frequency is Drude's, unscreened. All electrons are taken to have one mean free path λ, which isn't calculated. Correlations that make electrons heavier are left out."], "caution": "The crystal's structure or ground state is in some doubt; see the notes after the results.", "values": {"plasma_frequency_eV": 9.02, "rms_fermi_velocity_1e5_m_per_s": 13.6, "resistivity_times_mean_free_path_1e-16_ohm_m2": 8.67, "lowest_plasma_frequency_eV": 8.57, "highest_plasma_frequency_eV": 9.31, "resistivity_times_mean_free_path_along_best_axis_1e-16_ohm_m2": 8.15, "resistivity_times_mean_free_path_along_worst_axis_1e-16_ohm_m2": 9.41}, "structure": {"cell": {"a": 4.896, "b": 3.069, "c": 4.945}, "sites": [["Mg", "2e", 0.25, 0, 0.197], ["Ga", "2f", 0.25, 0.5, 0.6906]], "relaxed_in": "r²SCAN", "starting_structure": "a calculated one from the Materials Project"}, "ground_state": {"method": "r²SCAN", "program": "dft", "energy_above_hull_meV_per_atom": 58, "magnetic_order": "none"}, "notes_on_the_results": {"notes": ["The plasma frequency is 9.31 eV along a, 9.15 along b and 8.57 along c, with a root mean square of 9.02. On their own k-mesh, these sums have 0.31 states per eV and atom at the Fermi level.", "The resistivity times λ is 8.15 × 10⁻¹⁶ Ω m² along a, 8.55 along b and 9.41 along c, with a harmonic mean of 8.67.", "The remaining notes are on the crystal's structure and ground state.", "The crystal lies 58 meV per atom above another structure of this formula, one built by analogy with a form of CaGa, in space group Cmcm.", "Another structure of this formula, one from the Materials Project in space group I4_1/a, lies 50 meV per atom below the crystal."]}, "run_times": {"this_property": ["r²SCAN single point with band energies, 4 runs (4 atoms, 576 k-points): from 9 s (bands at 320 k-points) to 16 s (bands at 440 k-points) on 4 vCPUs (Intel Xeon), summing to 49 s.", "r²SCAN single point with band energies (4 atoms, 576 k-points, bands at 1,078 k-points): 8 s on 16 vCPUs (Intel Xeon).", "BoltzTraP2, band interpolation and Boltzmann transport, 3 runs (4 atoms, 4 bands): from 11 s (440 irreducible k-points) to 13 s (176 irreducible k-points) on 4 vCPUs (Intel Xeon), summing to 36 s.", "Together these used 7.8 vCPU-minutes."]}}